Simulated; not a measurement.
{"formula": "La3MgCo", "space_group": "C2/m", "property": "relaxed structure and formation energy", "method": {"name": "r²SCAN", "program": "dft", "known_error": "On alloys and other crystals with few anions or none in our tests, it missed measured formation enthalpies by 0.05 eV per atom and volumes by 1.5% on average. Its competing phases and elements may have used any of our builds. Put on one zero, their energies agreed within 0.13 meV per atom in nine of ten, but about one magnetic run in fifty ended in another state."}, "notes": ["A learned potential took the relaxation's first steps, and DFT finished it. No distortion of lower symmetry was looked for, except any that an order of spins or orbitals brings, so the crystal may be unstable against one.", "The hull is built from a list of measured and predicted phases of these elements, in the same method. Most of those were relaxed by a learned potential and then loosely by DFT, which in a few left the potential's cell as it was.", "In our tests the cohesive energies of 22 transition metals missed by 0.4 eV per atom on average, and a compound carries its elements' errors in proportion.", "The states at the Fermi level are averaged over about 0.1 eV.", "A label such as La1 counts that element's sites, in the structure's order.", "The formation energy is relative to double hcp La, hcp Mg and ferromagnetic fcc Co (lower in r²SCAN than its usual form).", "Our list of phases has no other structure of this formula, so none was compared.", "r²SCAN puts the magnetic metals Cr, Fe and Co too low in energy beside many of their compounds, so one that has been made can seem unstable, most of all where that element is among its competing phases. In our tests, the formation energies of CoSb, Co₂P, Zr₂Co, HfCo₂, FeGe, FeSi and Cr₃Si lay about 0.1 to 0.2 eV per atom above measured ones, but those of Pt's alloys with Cr or Fe (CrPt₃, FePt, FePt₃ and Fe₃Pt) lay about as far below."], "values": {"formation_energy_eV_per_atom": -0.011, "energy_above_hull_meV_per_atom": 74, "cohesive_energy_eV_per_atom": 3.66, "band_gap_eV": 0.0, "states_at_fermi_level_per_eV_per_atom": 1.03, "unenhanced_sommerfeld_coefficient_mJ_per_K2_per_mol_of_atoms": 2.42, "density_g_per_cm3": 5.45, "volume_Å3_per_atom": 30.45, "magnetic_order": "none", "dimensions_of_bonding": 3, "is_polar": false, "nearest_neighbours_Å": {"La–Co": 2.63, "Mg–Mg": 2.97}, "neighbours": {"La1": "2 Co at 2.63 and 2.84 Å (87° apart), 3 Mg (2 at 3.56 and 1 at 3.73 Å) and 10 La at 3.67 to 4.14 Å", "La2": "1 Co at 2.67 Å, 3 Mg (2 at 3.41 and 1 at 3.58 Å) and 8 La at 3.67 to 4.01 Å", "La3": "3 Co (1 at 2.75 and 2 at 2.88 Å), 1 Mg at 3.55 Å and 11 La at 3.71 to 4.14 Å", "Mg": "1 Mg at 2.97 Å and 7 La at 3.41 to 3.73 Å", "Co": "6 La at 2.63 to 2.88 Å [octahedron, angles 86 to 93°]"}, "shortest_distances_of_other_pairs_Å": {"Co–Co": 3.77}, "lowest_mixture_of_other_formulas": [{"formula": "LaMg", "space_group": "Pm-3m", "share_of_atoms": 0.4, "formation_energy_eV_per_atom": -0.125, "structure_is_from": "the Materials Project"}, {"formula": "La4Co", "space_group": "I4_1/amd", "share_of_atoms": 0.333, "formation_energy_eV_per_atom": -0.05, "structure_is_from": "Alexandria"}, {"formula": "LaCo", "space_group": "P6_3/mmc", "share_of_atoms": 0.267, "formation_energy_eV_per_atom": -0.07, "structure_is_from": "our own calculations"}], "energy_above_that_mixture_meV_per_atom": 74}, "structure": {"cell": {"a": 12.34, "b": 5.76, "c": 9.303, "beta": 112.95}, "sites": [["La", "4i", 0.1006, 0, 0.2261], ["La", "4i", 0.1544, 0, 0.6646], ["La", "4i", 0.3696, 0, 0.0764], ["Mg", "4i", 0.3986, 0, 0.5484], ["Co", "4i", 0.1276, 0, 0.9363]], "relaxed_in": "r²SCAN", "before_relaxation": {"source": "a calculated one from the Alexandria database", "space_group": "C2/m", "cell": {"a": 12.348, "b": 5.717, "c": 9.31, "beta": 112.73}, "sites": [["La", "4i", 0.1066, 0, 0.2275], ["La", "4i", 0.1496, 0, 0.658], ["La", "4i", 0.3703, 0, 0.0735], ["Mg", "4i", 0.3994, 0, 0.5537], ["Co", "4i", 0.1273, 0, 0.9362]]}}, "notes_on_the_results": {"notes": ["No lower state came from starting with parallel or opposed spins."]}, "run_times": {"relaxation_and_ground_state": ["The learned potential PET-OMat, first guess at the structure, which DFT may not use (10 atoms): 9 s on 4 vCPUs (AMD EPYC).", "r²SCAN single point (10 atoms, 30 k-points, spin-polarised): 54 s on 4 vCPUs (Intel Xeon).", "r²SCAN single point, 20 runs (10 atoms): from 11 s to 80 s (both of those: 200 k-points, spin-polarised, light settings) on 16 vCPUs, summing to 10 min.", "r²SCAN relaxation (10 atoms, 144 k-points, 6 steps): 43 s on 16 vCPUs (Intel Xeon).", "r²SCAN single point with band energies (10 atoms, 200 k-points, bands at 219 k-points): 30 s on 16 vCPUs (Intel Xeon).", "Together these used 3.1 vCPU-hours."]}}